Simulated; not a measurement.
{"formula": "ScIr", "space_group": "Pm-3m", "property": "surface energy and work function", "of": {"face": "(1 1 1)", "termination": "half a plane of Ir, with Sc at 0.93 Å beneath it as cut"}, "method": {"name": "r²SCAN on a slab", "program": "dft", "known_error": "In our r²SCAN tests, work functions were 0.2 eV too low on average and up to 0.7 (37 faces of 16 crystals), and five elements' mean surface energies within 21% of measurement; compounds' are untested."}, "notes": ["The surface stress is rough: in our test on one face of a metal, it went from 0.8 to 1.9 N/m with the mesh and the thickness.", "The cut leaves half of one plane on each side, and a face that ends in a whole plane can have very different values.", "The cut breaks 33.6 Sc–Ir (2.78 Å), 16.8 Ir–Ir (3.21 Å) and 16.8 Sc–Sc (3.21 Å) bonds per nm², for the two new faces together.", "The slab is bare and stoichiometric. A learned potential (PET-OMat) chose its cut and starting positions, from which r²SCAN relaxed it. A reconstruction may have been missed, and no other thickness was tried.", "The values leave out spin–orbit coupling."], "structure": {"cell": {"a": 3.212}, "sites": [["Sc", "1a", 0, 0, 0], ["Ir", "1b", 0.5, 0.5, 0.5]], "relaxed_in": "r²SCAN", "starting_structure": "a measured one from the Crystallography Open Database", "slab": {"atoms": 32, "thickness_A": 14.8, "surface_cell": {"a": 4.54, "b": 7.87, "gamma": 90.0}}}, "values": {"surface_energy_J_per_m2": 2.32, "work_function_eV": 3.79, "tensile_surface_stress_averaged_over_directions_N_per_m": 2.3, "outer_atoms_move_out_from_slab_middle_A": {"Ir": -0.42}}, "ground_state": {"method": "r²SCAN", "program": "dft", "energy_above_hull_meV_per_atom": 0, "magnetic_order": "none"}, "notes_on_the_results": {"notes": ["Another cut of this face gives 2.38 J/m², as the mean of its two sides."]}, "run_times": {"this_property": ["The learned potential PET-OMat, first guess at the structure, which DFT may not use (2 atoms): 15 s on 4 vCPUs (AMD EPYC).", "The learned potential PET-OMat, screening and relaxations of candidate slabs, 3 runs (at most 112 atoms): from 20 s (1 face) to 50 s (7 faces) on 16 vCPUs, summing to 91 s.", "r²SCAN relaxation in a fixed cell (14 atoms, 96 k-points, cell with vacuum, 5 steps): 60 s on 4 vCPUs (Intel Xeon Platinum 8488C).", "r²SCAN relaxation in a fixed cell, 5 runs (cell with vacuum): from 13 s (10 atoms, 144 k-points, 4 steps) to 49 s (32 atoms, 40 k-points, 5 steps) on 16 vCPUs (AMD EPYC), summing to 1.9 min.", "r²SCAN single point, 4 runs (cell with vacuum): from 16 s (14 atoms, 204 k-points) to 50 s (32 atoms, 84 k-points) on 16 vCPUs (AMD EPYC), summing to 1.7 min.", "r²SCAN single point, 7 runs: from 10 s (2 atoms, 6,069 k-points) to 49 s (16 atoms, 144 k-points, cell with vacuum) on 4 vCPUs, summing to 2.7 min.", "Together these used 98 vCPU-minutes.", "These runs were for 6 cuts of its faces together."]}}